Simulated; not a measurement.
{"material": "amorphous SiO₂/largely crystalline HfO₂ with an oxide layer of 75% Mg and 25% Ca", "family": "dipole layers between amorphous silica and largely crystalline hafnia", "design": {"dopant": "Mg", "codopant": "Ca", "share": 25}, "added_cations_1e14_per_cm2": {"Ca": 1.81, "Mg": 5.44}, "method": "Learned potentials made this structure. NEP89 quenched the two films, and PET-MAD relaxed them, and then, with every mass set to 25 u, melted the middle of the stack at 5000 K, held it at 3200 K for 4.5 ps, cooled it to 1400 K in 9 ps and then to 100 K, and relaxed it. r²SCAN at 500 eV (PAW, Γ point, dipole correction) then relaxed it for up to 12 steps, towards 0.12 eV/Å. Atoms tagged 0 stayed where the potentials put them, and those tagged 2 moved as one body. The undoped stacks' and crystalline oxides' values were calculated beforehand in the DFT code, with the same PAW files. A threshold shift is the vacuum step of a blank, which is the same stack with a layer of HfO₂, less this stack's.", "check_against_measurements": "This method missed its check: for six elements, differences between mean shifts were 0.32 V off, where 0.25 was allowed and predicting no change gives 0.44. That supports a large change's direction, and not its size. The other quantities are unchecked. No measured shift was compared for Ca.", "limits": "There is no silicon channel, gate metal or fixed charge, and the layer was put at the interface by hand. The potentials have no explicit long-range electrostatics. PET-MAD's energies favour large dipoles more than r²SCAN's do, so it probably exaggerates differences between layers. The slab's free faces can set its gap. The melt's height is fixed by an assumed volume for each oxide, which the added thickness mostly repeats.", "note": "This is one small glass. Its step scatters from glass to glass by 0.6 to 1.2 V, depending on the layer, so only the mean of many is a prediction. A state's shares are as the DFT code divides it among the atoms, and another division would give other shares.", "zero_of_the_shifts": "The blank only adds HfO₂ to HfO₂, which should shift nothing, yet its vacuum step lies 0.26 ± 0.05 V from that of the stack with no layer, for an unknown cause. So the zero of these shifts is unsure by about that much, and those from the blank were mostly more negative than the measured ones.", "threshold_shift_of_all_cells_V": {"mean": -0.391, "standard_error": 0.074, "cells": 128, "mean_from_the_stack_with_no_layer": -0.126}, "r2SCAN": {"vacuum_step_hafnia_less_silica_eV": -1.521, "slab_gap_eV": 4.158, "highest_filled_state_shares": {"O": 0.95, "Si": 0.04, "Hf": 0.0, "Mg": 0.0, "Ca": 0.01}, "lowest_empty_state_shares": {"O": 0.41, "Si": 0.01, "Hf": 0.56, "Mg": 0.01, "Ca": 0.0}, "threshold_shift_V": 0.553, "largest_force_left_eV_per_angstrom": 0.13, "dopants": {"Ca": {"effective_coordination_number": 3.71, "oxygen_bond_angstrom": 2.3, "share_of_its_oxygens_on_Si": 1.0, "share_of_its_oxygens_on_Hf": 0.0}, "Mg": {"effective_coordination_number": 3.85, "oxygen_bond_angstrom": 1.994, "share_of_its_oxygens_on_Si": 0.55, "share_of_its_oxygens_on_Hf": 0.59}}, "Si_O_Si_bridges": 39, "oxygens_on_one_Si": 18, "O_O_bonds": 0}, "structure_from_the_learned_potentials": {"cell_angstrom": [10.5, 10.5, 28.0], "elements": "O O O Si O O Si O O Si Si Si O O Si Si O Si O Si O Si Si Si O O Si O Si O O O Si Si O O Si O O Si O O Si O O O O O O O O O O Si O Si Si O O Si O O O O O O O O Si O O O O Hf Hf O O O O O O O O Hf Hf O O Hf O O O Hf O O O O Hf Hf O O O O Hf O Hf O O O Hf O Hf Hf O O O O O Hf Hf Hf O O O Hf Hf O O Hf O Hf O O O Hf O Hf O O O O Hf O Hf O Mg O Mg O O O O O Mg Mg Ca O Mg Mg O Ca", "tags": "0110111100111100010000100000110111010111101111010000110011100111100010102121122122212112121111111122221112222122121112211221221112222211211222111111111111111111", "positions_angstrom": [[9.99, 1.163, 5.284], [8.234, 1.926, 14.215], [6.017, 2.86, 12.75], [6.334, 0.602, 7.074], [10.16, 8.44, 9.285], [8.914, 5.352, 11.812], [9.053, 5.059, 13.409], [0.178, 9.017, 11.859], [8.33, 4.993, 7.777], [7.31, 4.896, 9.041], [1.203, 2.81, 8.708], [4.587, 8.781, 9.793], [8.607, 10.23, 10.458], [1.248, 6.366, 10.78], [10.016, 8.405, 7.665], [2.273, 7.023, 6.894], [2.165, 5.665, 5.996], [7.702, 6.439, 11.324], [5.89, 4.426, 8.36], [10.462, 2.546, 6.074], [2.137, 4.033, 8.066], [7.879, 7.685, 5.851], [5.273, 8.32, 15.487], [8.198, 4.75, 6.16], [9.816, 9.944, 7.164], [5.176, 10.099, 6.522], [4.969, 8.501, 6.744], [7.59, 0.715, 6.056], [7.008, 2.949, 14.095], [7.32, 6.333, 9.754], [8.616, 7.689, 7.289], [6.002, 2.775, 15.347], [3.193, 6.241, 14.353], [9.549, 8.888, 10.711], [2.608, 6.528, 8.419], [7.655, 3.726, 10.059], [9.007, 10.452, 5.839], [2.323, 1.645, 8.972], [4.252, 7.463, 14.531], [6.998, 10.292, 10.064], [4.155, 2.068, 10.987], [3.49, 7.952, 6.3], [3.778, 0.351, 14.554], [8.561, 7.821, 11.418], [0.509, 3.207, 10.102], [6.541, 1.0, 11.071], [8.546, 9.016, 5.087], [10.266, 4.044, 13.684], [6.987, 0.029, 8.439], [0.841, 7.789, 6.944], [8.214, 6.169, 5.317], [1.482, 3.083, 5.713], [3.624, 7.733, 10.537], [5.307, 1.556, 12.005], [6.249, 7.796, 6.006], [5.566, 3.624, 6.962], [2.704, 6.416, 10.07], [6.43, 6.23, 12.217], [1.931, 0.847, 11.454], [2.477, 4.132, 6.481], [10.492, 2.224, 7.656], [9.772, 9.428, 15.235], [6.066, 9.042, 10.476], [3.851, 10.231, 9.815], [2.334, 10.083, 14.431], [5.664, 2.043, 7.274], [4.088, 3.887, 6.333], [4.992, 8.235, 8.333], [3.006, 1.046, 10.309], [6.736, 4.058, 5.913], [3.48, 5.144, 10.752], [9.41, 3.754, 5.73], [3.578, 0.491, 20.899], [0.962, 9.346, 16.579], [2.166, 5.748, 21.384], [5.232, 4.171, 17.222], [4.92, 1.962, 18.486], [8.786, 2.249, 22.863], [8.788, 9.245, 22.865], [2.441, 5.681, 18.967], [1.05, 0.498, 21.098], [6.302, 3.999, 21.099], [0.729, 9.249, 22.91], [3.552, 7.656, 18.711], [10.082, 0.497, 22.491], [9.355, 6.551, 13.996], [2.275, 7.867, 17.162], [2.167, 9.248, 21.384], [10.18, 9.604, 18.11], [8.787, 5.749, 22.866], [0.262, 4.09, 16.993], [3.931, 4.119, 18.792], [10.1, 2.193, 18.809], [0.046, 7.328, 16.422], [7.605, 5.732, 19.285], [3.52, 1.879, 15.064], [3.668, 0.364, 18.847], [6.614, 2.51, 17.443], [8.83, 7.492, 20.906], [3.536, 9.246, 22.857], [8.83, 0.493, 20.908], [0.728, 2.249, 22.912], [4.053, 3.716, 15.614], [4.718, 9.888, 15.504], [1.189, 5.898, 17.26], [6.302, 0.5, 21.098], [3.577, 3.995, 20.901], [1.049, 3.998, 21.096], [4.83, 7.498, 22.485], [5.206, 7.624, 16.966], [7.418, 9.249, 21.391], [2.165, 2.249, 21.383], [7.581, 2.293, 19.255], [5.976, 2.248, 22.912], [4.926, 6.102, 19.029], [10.257, 5.904, 18.744], [7.723, 0.802, 17.083], [4.829, 0.497, 22.484], [10.082, 3.997, 22.49], [9.119, 4.23, 18.737], [4.918, 9.166, 18.901], [1.052, 7.497, 21.098], [6.303, 7.499, 21.1], [1.185, 2.203, 17.558], [4.83, 3.998, 22.485], [5.977, 5.748, 22.913], [7.705, 9.163, 19.284], [8.701, 7.767, 15.481], [2.784, 3.508, 17.205], [7.417, 2.249, 21.39], [3.535, 2.246, 22.854], [3.537, 5.749, 22.855], [0.73, 5.747, 22.91], [10.082, 7.497, 22.49], [2.235, 0.38, 17.317], [6.504, 7.425, 18.599], [3.579, 7.494, 20.899], [2.771, 5.532, 15.783], [2.441, 2.194, 19.306], [8.827, 3.996, 20.908], [7.417, 5.749, 21.392], [5.976, 9.25, 22.912], [8.797, 0.485, 18.786], [2.388, 9.244, 19.369], [0.41, 7.107, 12.412], [0.004, 1.5, 16.076], [9.673, 3.262, 15.5], [4.036, 4.874, 13.804], [8.175, 3.745, 17.037], [1.941, 6.564, 13.443], [6.817, 8.317, 14.985], [4.661, 0.549, 13.119], [9.392, 7.704, 18.901], [8.856, 0.603, 15.473], [9.036, 2.371, 10.734], [8.035, 7.416, 17.316], [1.492, 10.083, 12.718], [4.966, 5.061, 12.01], [7.698, 4.436, 14.099], [1.585, 4.316, 11.797]]}, "structure_after_r2SCAN": {"cell_angstrom": [10.5, 10.5, 28.0], "elements": "O O O Si O O Si O O Si Si Si O O Si Si O Si O Si O Si Si Si O O Si O Si O O O Si Si O O Si O O Si O O Si O O O O O O O O O O Si O Si Si O O Si O O O O O O O O Si O O O O Hf Hf O O O O O O O O Hf Hf O O Hf O O O Hf O O O O Hf Hf O O O O Hf O Hf O O O Hf O Hf Hf O O O O O Hf Hf Hf O O O Hf Hf O O Hf O Hf O O O Hf O Hf O O O O Hf O Hf O Mg O Mg O O O O O Mg Mg Ca O Mg Mg O Ca", "tags": "0110111100111100010000100000110111010111101111010000110011100111100010102121122122212112121111111122221112222122121112211221221112222211211222111111111111111111", "positions_angstrom": [[9.99, 1.163, 5.284], [8.427, 2.067, 13.323], [6.057, 3.191, 12.414], [6.334, 0.602, 7.074], [10.199, 8.443, 9.272], [9.121, 5.736, 11.486], [9.341, 5.399, 13.036], [0.239, 9.078, 11.768], [8.33, 4.993, 7.777], [7.31, 4.896, 9.041], [1.193, 2.795, 8.687], [4.628, 8.803, 9.8], [8.706, 10.395, 10.371], [1.512, 6.233, 10.851], [10.016, 8.405, 7.665], [2.273, 7.023, 6.894], [2.165, 5.665, 5.996], [7.75, 6.652, 11.156], [5.89, 4.426, 8.36], [10.462, 2.546, 6.074], [2.137, 4.033, 8.066], [7.879, 7.685, 5.851], [5.827, 8.947, 15.081], [8.198, 4.75, 6.16], [9.816, 9.944, 7.164], [5.176, 10.099, 6.522], [4.969, 8.501, 6.744], [7.59, 0.715, 6.056], [7.298, 3.18, 13.569], [7.24, 6.397, 9.641], [8.616, 7.689, 7.289], [6.455, 3.071, 14.944], [3.703, 6.897, 14.058], [9.586, 9.007, 10.654], [2.608, 6.528, 8.419], [7.673, 3.834, 10.154], [9.007, 10.452, 5.839], [2.251, 1.578, 8.949], [4.883, 8.019, 14.129], [7.07, 10.369, 10.039], [4.173, 2.146, 10.735], [3.49, 7.952, 6.3], [4.104, 0.835, 14.3], [8.394, 8.128, 11.256], [0.507, 3.191, 10.079], [6.658, 1.207, 10.868], [8.546, 9.016, 5.087], [10.661, 4.507, 13.315], [6.987, 0.029, 8.439], [0.841, 7.789, 6.944], [8.214, 6.169, 5.317], [1.482, 3.083, 5.713], [3.798, 7.647, 10.543], [5.41, 1.816, 11.712], [6.249, 7.796, 6.006], [5.566, 3.624, 6.962], [2.894, 6.348, 10.019], [6.602, 6.354, 12.171], [1.999, 0.965, 11.538], [2.477, 4.132, 6.481], [10.492, 2.224, 7.656], [10.411, 10.062, 14.56], [6.065, 9.192, 10.495], [3.755, 10.172, 9.83], [2.664, 10.541, 14.308], [5.664, 2.043, 7.274], [4.088, 3.887, 6.333], [4.992, 8.235, 8.333], [2.986, 1.037, 10.288], [6.736, 4.058, 5.913], [3.708, 5.04, 10.52], [9.41, 3.754, 5.73], [4.2, 1.143, 20.399], [1.587, 9.946, 16.081], [2.787, 6.4, 20.884], [5.837, 4.805, 16.67], [5.52, 2.638, 18.035], [9.408, 2.902, 22.364], [9.41, 9.897, 22.365], [3.042, 6.336, 18.505], [1.672, 1.151, 20.599], [6.923, 4.652, 20.599], [1.35, 9.901, 22.411], [4.18, 8.314, 18.24], [10.704, 1.15, 21.991], [9.641, 6.849, 13.749], [2.853, 8.5, 16.726], [2.788, 9.9, 20.885], [10.736, 10.305, 17.575], [9.409, 6.402, 22.366], [0.887, 4.771, 16.617], [4.574, 4.847, 18.297], [10.68, 2.837, 18.314], [0.596, 8.006, 15.929], [8.214, 6.37, 18.783], [3.877, 2.425, 14.61], [4.264, 1.026, 18.354], [7.194, 3.151, 16.968], [9.451, 8.145, 20.407], [4.158, 9.898, 22.357], [9.452, 1.146, 20.408], [1.349, 2.901, 22.412], [4.562, 4.252, 15.167], [5.121, 10.451, 15.251], [1.76, 6.612, 16.828], [6.924, 1.153, 20.599], [4.198, 4.647, 20.401], [1.67, 4.65, 20.596], [5.451, 8.15, 21.986], [5.805, 8.217, 16.546], [8.04, 9.901, 20.892], [2.786, 2.901, 20.884], [8.175, 2.947, 18.764], [6.597, 2.9, 22.412], [5.54, 6.712, 18.572], [10.839, 6.614, 18.295], [8.334, 1.481, 16.547], [5.451, 1.149, 21.985], [10.704, 4.65, 21.99], [9.731, 4.904, 18.272], [5.526, 9.826, 18.426], [1.673, 8.15, 20.598], [6.925, 8.152, 20.601], [1.772, 2.812, 17.082], [5.451, 4.65, 21.985], [6.598, 6.4, 22.413], [8.312, 9.814, 18.785], [9.249, 8.404, 14.978], [3.393, 4.076, 16.772], [8.038, 2.901, 20.891], [4.156, 2.898, 22.355], [4.158, 6.402, 22.356], [1.351, 6.399, 22.411], [10.704, 8.149, 21.99], [2.803, 1.018, 16.844], [7.132, 8.073, 18.12], [4.2, 8.146, 20.4], [3.409, 6.176, 15.52], [2.986, 2.762, 18.824], [9.449, 4.649, 20.408], [8.039, 6.401, 20.893], [6.598, 9.902, 22.412], [9.38, 1.156, 18.271], [2.998, 9.896, 18.869], [0.872, 7.266, 12.305], [0.502, 2.222, 15.558], [10.246, 4.015, 15.226], [4.27, 5.421, 13.438], [8.759, 4.421, 16.577], [2.377, 7.501, 13.433], [7.371, 9.064, 14.572], [4.89, 0.798, 12.849], [10.002, 8.43, 18.398], [9.406, 1.233, 14.877], [9.032, 2.364, 10.804], [8.636, 8.098, 16.818], [1.373, 10.241, 12.854], [5.225, 5.16, 11.704], [8.079, 4.608, 13.694], [1.854, 4.096, 11.612]]}, "run_times": ["melt and quench of 2 cells with the learned potential PET-MAD, 64 runs (160 atoms): 2,763 to 6,867 s each on 4 vCPUs (AMD EPYC).", "r²SCAN relaxation, 128 runs (160 atoms): 96 to 1,149 s each on 16 vCPUs (AMD EPYC, Intel Xeon).", "HSE06 single point, 4 runs (160 atoms): 396 to 776 s each on 16 vCPUs (AMD EPYC, Intel Xeon)."]}